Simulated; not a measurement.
{"material": "amorphous SiO₂/largely crystalline HfO₂ with an oxide layer of 50% Eu and 50% Nb", "family": "dipole layers between amorphous silica and largely crystalline hafnia", "design": {"dopant": "Eu", "codopant": "Nb", "share": 50}, "added_cations_1e14_per_cm2": {"Eu": 3.63, "Nb": 3.63}, "method": "Learned potentials made this structure. NEP89 quenched the two films, and PET-MAD relaxed them, and then, with every mass set to 25 u, melted the middle of the stack at 5000 K, held it at 3200 K for 4.5 ps, cooled it to 1400 K in 9 ps and then to 100 K, and relaxed it. r²SCAN in VASP at 420 eV (PAW, Γ point, dipole correction) then relaxed it for up to 12 steps, towards 0.12 eV/Å. Atoms tagged 0 stayed where the potentials put them, and those tagged 2 moved as one body. A threshold shift is the vacuum step of a blank, which is the same stack with a layer of HfO₂, less this stack's. The learned potential is poor for open 4f shells, so it melted Y in place of Eu, and only the DFT relaxation tells the two apart. There Eu is trivalent, with its 4f electrons held in the core, so their levels are left out of the gap. Our DFT code has no PAW file of Eu, Gd or Yb with 4f in the core, so VASP calculated these cells. The undoped ones are our DFT code's.", "check_against_measurements": "This method missed its check: for six elements, differences between mean shifts were 0.32 V off, where 0.25 was allowed and predicting no change gives 0.44. That supports a large change's direction, and not its size. The other quantities are unchecked. No measured shift was compared for Eu. No measured shift was compared for Nb.", "limits": "There is no silicon channel, gate metal or fixed charge, and the layer was put at the interface by hand. The potentials have no explicit long-range electrostatics. PET-MAD's energies favour large dipoles more than r²SCAN's do, so it probably exaggerates differences between layers. The slab's free faces can set its gap. The melt's height is fixed by an assumed volume for each oxide, which the added thickness mostly repeats.", "note": "This is one small glass. Its step scatters from glass to glass by 0.6 to 1.2 V, depending on the layer, so only the mean of many is a prediction. A state's shares are of its weight inside VASP's PAW spheres, and another division would give other shares.", "zero_of_the_shifts": "The blank only adds HfO₂ to HfO₂, which should shift nothing, yet its vacuum step lies 0.26 ± 0.05 V from that of the stack with no layer, for an unknown cause. So the zero of these shifts is unsure by about that much, and those from the blank were mostly more negative than the measured ones. This layer's mean shift is negative from the blank and positive from the stack with no layer, so the calculation doesn't show which way it moves a threshold.", "threshold_shift_of_all_cells_V": {"mean": -0.213, "standard_error": 0.067, "cells": 127, "mean_from_the_stack_with_no_layer": 0.052}, "r2SCAN": {"vacuum_step_hafnia_less_silica_eV": -1.63, "slab_gap_eV": 3.689, "highest_filled_state_shares": {"Si": 0.01, "O": 0.89, "Hf": 0.03, "Nb": 0.01, "Eu": 0.07}, "lowest_empty_state_shares": {"Si": 0.0, "O": 0.16, "Hf": 0.07, "Nb": 0.76, "Eu": 0.02}, "threshold_shift_V": -0.236, "largest_force_left_eV_per_angstrom": 0.107, "dopants": {"Eu": {"effective_coordination_number": 5.08, "oxygen_bond_angstrom": 2.301, "share_of_its_oxygens_on_Si": 0.28, "share_of_its_oxygens_on_Hf": 0.61}, "Nb": {"effective_coordination_number": 5.06, "oxygen_bond_angstrom": 1.96, "share_of_its_oxygens_on_Si": 0.3, "share_of_its_oxygens_on_Hf": 0.6}}, "Si_O_Si_bridges": 42, "oxygens_on_one_Si": 12, "O_O_bonds": 0}, "structure_from_the_learned_potentials": {"cell_angstrom": [10.5, 10.5, 30.0], "elements": "Si O O O O Si O Si O O O O O O O O Si O O O O Si Si O Si Si Si Si O O O O O O O O O Si O O O Si Si O O O Si O Si Si Si Si O O Si O O O O O O O Si Si O O Si Si O Si O O O O O O O Hf O O O O O O Hf Hf Hf Hf Hf Hf Hf O O Hf Hf Hf Hf Hf Hf Hf Hf Hf Hf O O O O O Hf O O O Hf O O Hf O O O O O O O O O O O O O Hf O O Hf O O O O O Hf O O O O O O O O O Nb Nb O O O Eu O O O O Eu Nb Eu O O O O Nb Eu O", "tags": "000001100110010111111111100010001000000110111110011101001001010011111110221112121112121112222121111112212212211121221112221222122211222211122112111111111111111111111111", "positions_angstrom": [[9.438, 1.567, 7.534], [3.667, 6.087, 7.694], [10.252, 8.343, 5.914], [7.912, 2.169, 7.687], [0.241, 3.894, 8.816], [3.43, 5.952, 17.203], [5.466, 9.011, 16.174], [0.986, 3.529, 7.442], [6.335, 0.138, 7.449], [9.359, 2.393, 17.005], [5.727, 9.474, 10.543], [3.45, 8.221, 9.217], [4.907, 9.695, 5.557], [1.707, 2.2, 10.396], [9.073, 8.654, 8.413], [3.103, 6.616, 12.378], [2.017, 5.569, 11.864], [8.084, 10.494, 10.437], [1.271, 5.832, 10.44], [3.27, 5.012, 15.906], [3.961, 7.75, 14.464], [6.026, 7.881, 10.803], [9.222, 9.902, 11.452], [8.952, 3.95, 13.621], [10.409, 5.108, 9.84], [6.342, 1.71, 7.804], [2.511, 9.424, 8.627], [1.383, 8.343, 6.117], [4.902, 6.597, 17.384], [2.467, 2.821, 7.565], [5.47, 8.047, 7.497], [5.261, 2.635, 6.988], [9.689, 1.3, 14.479], [9.355, 0.16, 6.754], [1.267, 4.969, 6.768], [10.402, 2.577, 6.678], [9.43, 6.233, 9.154], [3.481, 10.419, 5.969], [10.253, 1.352, 8.928], [1.76, 10.223, 9.758], [5.337, 6.758, 9.805], [2.72, 5.62, 6.447], [4.132, 9.127, 15.275], [9.696, 4.438, 11.144], [6.046, 1.53, 9.427], [5.583, 7.479, 12.315], [2.117, 2.686, 11.864], [7.583, 8.795, 6.169], [6.082, 9.27, 6.634], [6.506, 0.458, 10.608], [4.48, 6.767, 13.273], [8.982, 7.713, 9.712], [2.229, 6.995, 5.684], [10.436, 0.494, 11.409], [9.071, 9.065, 6.825], [2.196, 9.582, 5.399], [4.174, 10.37, 14.231], [1.453, 8.596, 7.723], [3.56, 4.339, 5.781], [7.574, 7.577, 10.481], [3.37, 10.364, 7.609], [9.851, 8.505, 10.848], [4.518, 7.212, 8.506], [3.714, 2.834, 6.468], [8.663, 9.835, 12.957], [0.778, 5.449, 13.011], [3.36, 1.242, 14.02], [10.209, 4.166, 12.672], [0.729, 2.896, 12.695], [0.76, 0.935, 10.095], [6.406, 1.22, 12.014], [3.457, 1.497, 5.538], [0.231, 9.79, 22.575], [3.735, 2.017, 22.783], [0.156, 10.431, 16.284], [8.419, 8.929, 16.556], [1.984, 0.631, 20.862], [7.234, 0.544, 24.164], [5.531, 3.363, 20.913], [7.229, 9.79, 22.576], [1.989, 3.336, 20.969], [5.294, 5.825, 20.462], [1.719, 1.663, 17.198], [5.481, 6.951, 24.594], [7.095, 4.639, 20.445], [3.733, 0.543, 24.162], [9.091, 2.127, 19.059], [7.254, 10.023, 20.357], [1.901, 7.156, 19.352], [1.982, 8.382, 23.059], [8.982, 3.135, 23.079], [8.98, 4.509, 24.548], [1.983, 1.694, 24.599], [9.376, 9.634, 14.888], [5.482, 8.381, 23.059], [0.17, 9.949, 20.499], [1.937, 1.968, 19.332], [5.601, 2.154, 18.659], [5.601, 7.319, 19.136], [3.73, 4.496, 20.471], [3.72, 9.864, 20.441], [7.231, 5.801, 24.174], [3.731, 5.801, 24.173], [5.586, 8.656, 20.921], [8.981, 6.95, 24.594], [5.48, 9.755, 24.526], [5.346, 3.746, 17.141], [1.98, 4.509, 24.548], [5.483, 3.133, 23.08], [2.085, 6.922, 17.152], [0.414, 3.886, 15.454], [8.914, 0.803, 20.679], [0.231, 5.8, 24.172], [4.202, 2.469, 14.677], [3.73, 4.541, 22.594], [0.233, 0.544, 24.162], [0.218, 0.721, 18.924], [5.395, 0.592, 20.098], [2.09, 5.841, 20.886], [0.231, 4.542, 22.593], [5.482, 4.509, 24.548], [7.232, 4.543, 22.593], [1.83, 8.585, 20.916], [0.232, 2.019, 22.784], [8.985, 9.754, 24.527], [1.981, 6.95, 24.592], [0.666, 8.79, 18.592], [3.732, 7.264, 22.777], [0.231, 7.264, 22.776], [8.982, 8.38, 23.059], [7.457, 6.191, 19.196], [8.983, 3.741, 20.854], [1.984, 3.133, 23.079], [8.983, 1.693, 24.601], [7.232, 7.264, 22.776], [7.234, 2.019, 22.785], [9.442, 6.07, 16.546], [5.434, 0.963, 17.123], [0.377, 4.68, 20.526], [5.485, 1.693, 24.601], [1.983, 9.756, 24.528], [3.754, 2.851, 19.147], [8.978, 8.712, 20.712], [3.727, 9.789, 22.574], [2.8, 4.15, 11.789], [5.054, 5.421, 13.955], [7.555, 0.713, 18.525], [2.813, 9.362, 16.204], [5.004, 3.981, 15.355], [1.604, 10.115, 17.414], [7.407, 0.351, 15.253], [3.144, 1.605, 12.463], [6.941, 8.791, 18.665], [0.821, 6.286, 15.384], [1.902, 1.269, 14.66], [7.323, 3.287, 18.928], [6.788, 3.435, 14.929], [0.03, 8.108, 14.651], [8.672, 4.177, 15.917], [6.822, 10.163, 16.865], [7.666, 1.82, 13.594], [0.337, 3.3, 19.076], [0.013, 6.269, 19.385], [3.083, 5.388, 18.712], [2.97, 0.174, 18.678], [0.455, 2.034, 15.69], [8.986, 7.466, 18.215], [3.717, 8.192, 19.232]]}, "structure_after_r2SCAN": {"cell_angstrom": [10.5, 10.5, 30.0], "elements": "Si O O O O Si O Si O O O O O O O O Si O O O O Si Si O Si Si Si Si O O O O O O O O O Si O O O Si Si O O O Si O Si Si Si Si O O Si O O O O O O O Si Si O O Si Si O Si O O O O O O O Hf O O O O O O Hf Hf Hf Hf Hf Hf Hf O O Hf Hf Hf Hf Hf Hf Hf Hf Hf Hf O O O O O Hf O O O Hf O O Hf O O O O O O O O O O O O O Hf O O Hf O O O O O Hf O O O O O O O O O Nb Nb O O O Eu O O O O Eu Nb Eu O O O O Nb Eu O", "tags": "000001100110010111111111100010001000000110111110011101001001010011111110221112121112121112222121111112212212211121221112221222122211222211122112111111111111111111111111", "positions_angstrom": [[9.438, 1.567, 7.534], [3.667, 6.087, 7.694], [10.252, 8.343, 5.914], [7.912, 2.169, 7.687], [0.241, 3.894, 8.816], [3.548, 6.061, 17.251], [5.586, 9.05, 16.035], [0.986, 3.529, 7.442], [6.335, 0.138, 7.449], [9.459, 2.482, 17.027], [5.741, 9.502, 10.513], [3.45, 8.221, 9.217], [4.907, 9.695, 5.557], [1.729, 2.222, 10.362], [9.073, 8.654, 8.413], [3.156, 6.695, 12.272], [2.086, 5.625, 11.778], [8.095, 10.514, 10.459], [1.306, 5.865, 10.371], [3.357, 5.136, 15.945], [3.946, 7.802, 14.414], [6.044, 7.915, 10.785], [9.248, 9.925, 11.457], [9.068, 4.038, 13.638], [10.432, 5.125, 9.82], [6.342, 1.71, 7.804], [2.511, 9.424, 8.627], [1.383, 8.343, 6.117], [5.034, 6.668, 17.432], [2.467, 2.821, 7.565], [5.47, 8.047, 7.497], [5.261, 2.635, 6.988], [9.8, 1.357, 14.444], [9.355, 0.16, 6.754], [1.267, 4.969, 6.768], [10.402, 2.577, 6.678], [9.43, 6.233, 9.154], [3.481, 10.419, 5.969], [10.253, 1.352, 8.928], [1.766, 10.234, 9.755], [5.342, 6.778, 9.813], [2.72, 5.62, 6.447], [4.215, 9.184, 15.202], [9.756, 4.468, 11.15], [6.056, 1.541, 9.425], [5.633, 7.557, 12.316], [2.192, 2.736, 11.802], [7.583, 8.795, 6.169], [6.082, 9.27, 6.634], [6.514, 0.48, 10.61], [4.496, 6.837, 13.217], [8.996, 7.72, 9.712], [2.229, 6.995, 5.684], [10.455, 0.524, 11.409], [9.071, 9.065, 6.825], [2.196, 9.582, 5.399], [4.253, 10.411, 14.144], [1.453, 8.596, 7.723], [3.56, 4.339, 5.781], [7.588, 7.593, 10.476], [3.37, 10.364, 7.609], [9.862, 8.519, 10.85], [4.518, 7.212, 8.506], [3.714, 2.834, 6.468], [8.711, 9.867, 12.975], [0.879, 5.506, 12.953], [3.45, 1.293, 13.957], [10.311, 4.226, 12.665], [0.831, 2.955, 12.679], [0.776, 0.955, 10.088], [6.399, 1.247, 12.012], [3.457, 1.497, 5.538], [0.316, 9.879, 22.562], [3.82, 2.105, 22.77], [0.219, 10.525, 16.319], [8.495, 8.997, 16.495], [2.058, 0.712, 20.867], [7.319, 0.633, 24.151], [5.62, 3.438, 20.919], [7.315, 9.879, 22.564], [2.068, 3.415, 20.969], [5.377, 5.875, 20.455], [1.838, 1.743, 17.219], [5.567, 7.04, 24.582], [7.18, 4.703, 20.448], [3.818, 0.631, 24.149], [9.174, 2.203, 19.065], [7.343, 10.12, 20.358], [2.008, 7.234, 19.394], [2.067, 8.47, 23.046], [9.068, 3.223, 23.066], [9.066, 4.597, 24.536], [2.069, 1.783, 24.586], [9.476, 9.732, 14.881], [5.568, 8.47, 23.046], [0.268, 10.04, 20.503], [2.013, 2.05, 19.342], [5.672, 2.232, 18.667], [5.708, 7.396, 19.189], [3.813, 4.565, 20.478], [3.813, 9.945, 20.444], [7.317, 5.889, 24.161], [3.817, 5.89, 24.16], [5.692, 8.728, 20.928], [9.067, 7.038, 24.582], [5.566, 9.844, 24.513], [5.39, 3.733, 17.143], [2.065, 4.597, 24.535], [5.569, 3.222, 23.067], [2.23, 7.066, 17.214], [0.526, 3.984, 15.45], [8.997, 0.886, 20.678], [0.317, 5.889, 24.159], [4.338, 2.501, 14.593], [3.816, 4.63, 22.581], [0.318, 0.633, 24.15], [0.301, 0.816, 18.943], [5.491, 0.66, 20.123], [2.191, 5.908, 20.902], [0.316, 4.631, 22.58], [5.567, 4.598, 24.535], [7.318, 4.631, 22.58], [1.928, 8.668, 20.931], [0.318, 2.108, 22.771], [9.07, 9.842, 24.514], [2.066, 7.039, 24.58], [0.772, 8.878, 18.644], [3.818, 7.353, 22.765], [0.316, 7.352, 22.763], [9.068, 8.468, 23.047], [7.548, 6.273, 19.24], [9.068, 3.82, 20.857], [2.069, 3.222, 23.066], [9.068, 1.782, 24.588], [7.317, 7.352, 22.764], [7.32, 2.107, 22.772], [9.628, 6.212, 16.564], [5.441, 0.963, 17.208], [0.468, 4.754, 20.53], [5.57, 1.782, 24.589], [2.069, 9.844, 24.515], [3.835, 2.912, 19.186], [9.066, 8.805, 20.712], [3.813, 9.878, 22.562], [2.868, 4.202, 11.693], [5.022, 5.47, 13.882], [7.646, 0.803, 18.532], [2.943, 9.448, 16.185], [5.048, 4.052, 15.329], [1.72, 10.19, 17.414], [7.503, 0.539, 15.298], [3.216, 1.653, 12.403], [7.014, 8.881, 18.67], [1.008, 6.41, 15.354], [2.029, 1.336, 14.668], [7.403, 3.366, 18.929], [6.861, 3.631, 14.89], [0.19, 8.272, 14.631], [8.759, 4.321, 15.965], [6.891, 10.226, 16.857], [7.728, 1.95, 13.55], [0.419, 3.38, 19.088], [0.137, 6.349, 19.418], [3.176, 5.46, 18.735], [3.072, 0.256, 18.712], [0.549, 2.117, 15.69], [9.103, 7.591, 18.245], [3.825, 8.264, 19.276]]}, "run_times": ["melt and quench of 2 cells with the learned potential PET-MAD, 64 runs (168 atoms): 2,501 to 6,194 s each on 4 vCPUs (AMD EPYC, Intel Xeon).", "r²SCAN relaxation in VASP, 128 runs (168 atoms): 1,434 to 18,487 s each on 16 vCPUs (AMD EPYC, Intel Xeon).", "HSE06 single point in VASP, 4 runs (168 atoms): 1,682 to 2,807 s each on 16 vCPUs (AMD EPYC, Intel Xeon)."]}